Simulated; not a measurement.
{"formula": "Sr2Co2GaC", "space_group": "Immm", "property": "altermagnetism and spin splitting", "method": {"name": "r²SCAN", "program": "dft", "known_error": "Its classing of a given order agreed with a second analysis for all 137 antiferromagnets in our tests, so it is as sure as the calculated order and structure."}, "notes": ["The remaining notes are on the crystal's structure and ground state.", "r²SCAN puts the magnetic metals Cr, Fe and Co too low in energy beside many of their compounds, so one that has been made can seem unstable, most of all where that element is among its competing phases.", "r²SCAN can give a metal moments that are too large, or that the real one lacks, and can choose the wrong order."], "values": {"is_altermagnet": false, "largest_spin_moment_within_a_sphere_μB": 1.12}, "structure": {"cell": {"a": 4.164, "b": 6.083, "c": 9.455}, "sites": [["Sr", "4i", 0, 0, 0.3123], ["Co", "4g", 0, 0.2068, 0], ["Ga", "2b", 0, 0.5, 0.5], ["C", "2d", 0.5, 0, 0.5]], "relaxed_in": "r²SCAN", "starting_structure": "a calculated one, made by putting other elements into a structure from the Materials Project or the Crystallography Open Database and relaxing it with the learned potential PET-OMat"}, "ground_state": {"method": "r²SCAN", "program": "dft", "energy_above_hull_meV_per_atom": 93, "magnetic_order": "antiferromagnetic"}, "notes_on_the_results": {"notes": ["In the calculated order, spins are parallel out to 2.52 Å, and opposed in all of the Co–Co pairs at 3.57 Å and in all at 4.16 Å. The real crystal's pattern can be another.", "It isn't an altermagnet, since a translation takes one spin's atoms to the other's, which makes the two spins' bands the same at every k-point. None of the orders that were searched is one."]}}